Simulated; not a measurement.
{"formula": "NbRh2Cu", "space_group": "P4/mmm", "property": "optical response and colour of a metal", "method": {"name": "r²SCAN", "program": "dft", "known_error": "In our tests on 21 metals, its reflectance near 633 nm missed the measured one by 4 percentage points in the median, but by 19 to 28 in copper, TiN and AuAl₂, and in an earlier test by 38 in VN."}, "notes": ["The spectrum is that of independent particles, without local fields or spin–orbit coupling. The free electrons' damping isn't calculated, but taken as 0.1 eV. The transitions between bands are smeared by 0.1 eV, and their lifetimes, which would smooth peaks and dips, are left out.", "A reflectance is a flat surface's at normal incidence, and the colour is that of its mirror reflection in daylight. They and ε are means over polarisations. The film is free-standing and has that mean ε, and the sunlight is AM1.5G. The sphere is far smaller than the wavelength, and a value for a range is a mean over photon energy.", "r²SCAN puts the filled d bands of Cu too high, so any transitions from them begin too low, in a true metal by some tenths of an eV.", "The lowest plasmon is taken as the first energy at which ε₁ rises through zero with an ε₂ under 2, or under 5 if that zero is sharp. The strongest peak of energy loss can lie far higher. Over 8 eV ε₁ often grazes zero, so the plasmon can be many eV wide, and another zero could have counted. Its energy hasn't been tested against measurement."], "structure": {"cell": {"a": 3.975, "c": 3.552}, "sites": [["Nb", "1a", 0, 0, 0], ["Rh", "2e", 0, 0.5, 0.5], ["Cu", "1c", 0.5, 0.5, 0]], "relaxed_in": "r²SCAN", "starting_structure": "a calculated one from the Alexandria database"}, "values": {"unscreened_plasma_energy_of_free_electrons_eV": 3.79, "least_unscreened_plasma_energy_over_polarisations_eV": 3.53, "polarisation_of_plasmon_and_onset": "none, as they are those of the mean ε", "lowest_plasmon_eV": 9.59, "interband_onset_eV": null, "reflectance_percent": {"450 nm": 66, "550 nm": 65, "633 nm": 62, "650 nm": 62}, "permittivity_at_633_nm": {"ε1": 18, "ε2": 43}, "interband_ε2": {"0.5 eV": 14, "0.75 eV": 20, "1 eV": 25, "1.25 eV": 32, "1.5 eV": 41, "2 eV": 43, "3 eV": 29, "5 eV": 9.1}, "colour_CIELAB": {"L*": 84, "a*": -2, "b*": -2, "C*": 2}, "sunlight_absorbed_by_an_opaque_piece_percent": 39, "daylight_through_a_10_nm_film_percent": 7, "width_of_hyperbolic_range_eV": 0.0, "absorption_of_a_small_sphere_in_water_um2_per_um3": {"400 to 700 nm": 6.3, "700 to 1350 nm": 2.0}, "mean_interband_ε2_from_800_to_2500_nm": 27}, "ground_state": {"method": "r²SCAN", "program": "dft", "energy_above_hull_meV_per_atom": 0, "magnetic_order": "none"}, "notes_on_the_results": {"notes": ["The free electrons' plasma energy is 3.79 eV (3.9 across c and 3.5 along c). The mean ε₁ first rises through zero at 0.53 eV, but with an ε₂ of 23 that is too damped to count as a plasmon. The lowest zero that is sharp, or has little loss, is the plasmon at 9.59 eV.", "Up to 8 eV, the mean ε₂ of the transitions between bands has a local peak of 52 at 2.2 eV. It is already over 1 at 0.3 eV, the lowest energy that is looked at, so no onset is given. A clear window, in which it stays under 1 just above the plasmon, is looked for only where the plasmon lies under 5 eV.", "At 633 nm, depending on the polarisation, it reflects 61% across c and 63% along c, a contrast of 2 points.", "The absorption of a small sphere of it in water has no strong, clear peak between 0.5 and 5 eV, but rises to 48 μm² per μm³ by 5 eV. The sphere's plasmon needs ε₁ near −3.5 and a small ε₂.", "From 2.32 eV to 2.58 eV, ε₁ is negative for one polarisation and positive for another, and that is the widest of several such stretches. But to count as hyperbolic it has to be larger in size than ε₂ in both, and no such range is 0.05 eV wide. Within that stretch it comes nearest at 2.40 eV, where ε is 4.6 + 40i across c and −6.6 + 60i along c."]}, "run_times": {"this_property": ["r²SCAN single point with independent-particle optics (4 atoms, 1,024 k-points, 69 bands, k·p interpolation between the k-points): 48 s on 4 vCPUs (AMD EPYC)."]}}